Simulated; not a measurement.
{"formula": "ReB2", "space_group": "P6_3/mmc", "property": "relaxed structure and ground state", "method": {"name": "LDA", "program": "dft", "in_general": "The crystal is relaxed with density functional theory in a plane-wave PAW code, using LDA, the local density approximation, with spin. DFT starts from a learned potential's guess (PET-MAD or PET-OMat) where that lies near the starting structure, and from the starting structure too where the guess goes far. A few collinear magnetic orders are tried wherever a moment survives, and the relaxation keeps the starting symmetry unless such an order lowers it. All this is at 0 K, for perfectly ordered crystals, without zero-point energy, spin–orbit coupling, a Hubbard U or long-range dispersion forces.", "caveats": ["Its PAW files were made for PBE, and in tests two programs' LDA formation energies typically differed by 0.01 eV per atom, and by 0.02 in oxides."]}, "structure": {"cell": {"a": 2.874, "c": 7.413}, "sites": [["Re", "2c", "1/3", "2/3", 0.25], ["B", "4f", "1/3", "2/3", 0.548]], "relaxed_in": "LDA", "starting_structure": "a measured one from the Crystallography Open Database", "before_relaxation": {"space_group": "P6_3/mmc", "cell": {"a": 2.9, "c": 7.478}, "sites": [["Re", "2c", "1/3", "2/3", 0.25], ["B", "4f", "1/3", "2/3", 0.548]]}}, "values": {"volume_Å3_per_atom": 8.84, "density_g_per_cm3": 13.02, "formation_energy_eV_per_atom": -0.461, "band_gap_eV": 0.0, "magnetic_order": "none"}, "measured": ["Measured at an unlisted temperature: a = 2.900 Å and c = 7.478 Å (Acta Crystallographica, 1962; COD 2310090). The relaxed volume is 2.6% smaller. In the measured cell, the relaxed fractional coordinates put every atom within 0.01 Å of its measured place."], "notes_on_the_results": {"notes": ["Relaxed ReB₂: space group P6_3/mmc, 6 atoms in the primitive cell, 8.84 Å³ per atom, 13.02 g/cm³", "Neighbours: Re has 8 B (2 at 2.21 and 6 at 2.23 Å) and 6 Re at 2.87 Å. B has 3 B at 1.81 Å and 4 Re (1 at 2.21 and 3 at 2.23 Å).", "Formation energy: −0.461 eV per atom, from hcp Re (space group P6_3/mmc) and α-rhombohedral B (space group R-3m).", "Magnetism: no moments. No lower state came from starting with parallel spins.", "Band gap (LDA): none, so it is a metal. The density of states at the Fermi level, averaged over about 0.1 eV, is 0.20 per eV per atom."]}, "run_times": {"this_calculation": ["LDA single point, 5 runs (6 atoms): from 2 s (720 k-points, light settings) to 7 s (720 k-points, spin-polarised, light settings) on 4 vCPUs (AMD EPYC), summing to 20 s.", "LDA relaxation, 2 runs (6 atoms): 12 s (2,023 k-points, 5 steps) and 14 s (845 k-points, 7 steps) on 4 vCPUs (AMD EPYC).", "LDA single point with band energies (6 atoms, 1,176 k-points, bands at 304 k-points): 4 s on 4 vCPUs (AMD EPYC).", "Together these used 3.3 vCPU-minutes."]}}